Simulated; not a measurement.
{"formula": "K4ZnAs2", "space_group": "R-3m", "property": "self-trapping of a carrier as a small polaron", "of": {"carrier": "hole"}, "method": {"name": "r²SCAN+rVV10 supercell at one k-point, searched from several distortions in PBEsol, with the carrier's self-interaction avoided by taking its energy from an orbital of the distorted, neutral cell and its forces from a run with a twentieth of it", "program": "VASP 6.6.1, with our DFT code for the permittivities", "known_error": "In 34 cases in oxides and halides, of which only three were free holes, it agreed with measurement on whether a carrier traps itself."}, "notes": ["A starting distortion around a single atom was calculated for As and K, and for no other element.", "The remaining notes are on the crystal's structure and ground state.", "The gap in r²SCAN+rVV10 is typically 20 to 30% too narrow, by our tests."], "values": {"trapping_energy_eV": 0.0}, "structure": {"cell": {"a": 5.69, "c": 26.706}, "sites": [["K", "6c", 0, 0, 0.2085], ["K", "6c", 0, 0, 0.3829], ["Zn", "3a", 0, 0, 0], ["As", "6c", 0, 0, 0.0854]], "relaxed_in": "r²SCAN+rVV10", "starting_structure": "a measured one from the Crystallography Open Database"}, "ground_state": {"method": "r²SCAN+rVV10", "program": "our DFT code", "energy_above_hull_meV_per_atom": 0, "magnetic_order": "none"}, "notes_on_the_results": {"notes": ["The supercell has 56 atoms, and its images lie 11.4 Å apart. In that cell, at one mean-value k-point, away from Γ, VASP relaxed three starting distortions with PBEsol, in which none bound the hole, and then the likeliest of them with r²SCAN+rVV10. In r²SCAN+rVV10, at that k-point, the undistorted cell's highest filled orbital is 69% on As, 25% on K and 6% on Zn, counting only what lies within spheres about the atoms.", "No self-trapped hole was found. From the likeliest starting structure it spread too far to count as localised in both functionals, even when the forces that it exerts on the atoms were artificially increased. So the trapping energy is given as 0. A large polaron, wider than the cell, isn't ruled out."]}, "run_times": {"this_property": ["Our DFT code, r²SCAN single point, 2 runs (7 atoms): 5 s (32 k-points) and 8 s (196 k-points) on 4 vCPUs (AMD EPYC).", "Our DFT code, r²SCAN single point with band energies, 3 runs (7 atoms, 32 k-points): from 6 s (bands at 12 k-points) to 10 s (bands at 47 k-points) on 4 vCPUs (AMD EPYC), summing to 23 s.", "Our DFT code, r²SCAN DFPT Γ-point phonons, permittivity and Born charges with their ground state (7 atoms, 108 k-points, further k-points of its own for the field's response): 30 s on 16 vCPUs (AMD EPYC).", "pydefect, finite-size charge corrections, 2 runs: 2 to 3 s each on 4 vCPUs (Intel Xeon)."]}}